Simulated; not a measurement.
{"property": "capture of carriers at a defect's level", "host": "bulk hexagonal BN", "formula": "BN", "space_group": "P6_3/mmc", "defect": "N on a site of B", "symbol": "N_B", "level": "(0/-1)", "series": ["Capture at the levels of N_B in bulk hexagonal BN", "Capture at the (0/-1) level of N_B in bulk hexagonal BN, alone and with a neighbouring defect", "Capture at the (0/-1) level of defects on a site of B in bulk hexagonal BN", "Capture at the (0/-1) level of N on a cation's site, in several hosts"], "method": "Every value is calculated by DFT, and not measured, in our plane-wave PAW DFT code. Each is under its method's name: the screened hybrid HSE06; DD-r²SCAN, which is r²SCAN with a share of 1/ε∞ = 0.262 of unscreened exact exchange; the middle-range hybrid HISS; or plain r²SCAN, whose gap is too narrow. The cell has 168 sites, on the measured lattice (Wyckoff, Crystal Structures, volume 1, 1963), with one mean-value k-point and smooth cutoffs centred on 480 eV (HSE06 and HISS) and 510 eV (DD-r²SCAN and r²SCAN). Each charge's start came from a search of many sites, shapes and spins in r²SCAN and HSE06, on an earlier build. HSE06 relaxed those starts. To find two states that a downhill path joins, one charge's structure is then given the other charge and relaxed. Each method relaxed both states at those spins, and followed each along the line through the minima, with closed shells kept unpolarised. Lower electronic states were searched for at both minima's structures, and not at the other points. The points take a looser SCF tolerance than the default, which moved a test's energy by under 0.2 meV. Where the carrier leaves its orbital on the defect, the difference of the two curves is extended as a straight line. Levels have Kumagai and Oba's correction (Phys. Rev. B 89, 195205), and count from that method's own band edges. The ions beyond the cell are added, as a second vibration that a point charge displaces, to the relaxation energies, Huang–Rhys factors, light, barriers and cross-sections. Cross-sections follow Alkauskas, Yan and Van de Walle (Phys. Rev. B 90, 075202), on each method's anharmonic curves. All take HSE06's electron–phonon coupling with the bands within 26 meV of the edge, uncorrected for the cell's charge, and a point charge's Sommerfeld factor at HSE06's harmonic mean mass. That analysis is by our own code. There is no spin–orbit coupling, dispersion term, vibrational entropy or narrowing of the gap by vibrations.", "lab_check": {"result": "This kind missed most of the marks that were set before it was compared with measurements. Only its levels passed. The figures are HSE06's, mostly for Si, Ge and GaN, and no gate oxide or silicon nitride was checked.", "levels": "Passed in HSE06 and DD-r²SCAN, and missed in the other two. 55 of 57 were found, and missed by 0.13 eV on average (10% of the gap), and by up to 0.67. DD-r²SCAN's missed by 0.13, HISS's by 0.18 and r²SCAN's by 0.28. Differences within a host missed by 0.14 eV, which is 90% of their mean size, though those over 0.2 eV had the right sign in 93% of pairs. The only three in oxides (Ga₂O₃ and ZnO) were all about 0.4 eV too shallow (34 to 71% of their depth). HSE06's gaps of GaN and AlN are 8% too narrow, and the other hybrids' 5 to 16% too wide. Oxides' gaps may be further off.", "relaxation_energies": "Missed. 20 were too large by 0.17 eV on average (53% of the measured mean), as an offset and not a factor, and the other hybrids' were larger still. In GaN about 0.07 eV of that comes from how the measured ones are defined. Changes within a host were good to 28%, and those over 0.1 eV had the right sign in 96% of pairs. Ten phonon energies were 37% too low, largely as they leave out the ions beyond the cell.", "light": "Missed. All 16 energies were too low, by 0.45 eV on average (17%; DD-r²SCAN's missed by 12% and HISS's by 11%) and by up to 1.3 in ZnO, though changes over 0.2 eV within a host all had the right sign. Ten widths in GaN were within 11% on average, but their order was unreliable.", "cross_sections": "Missed badly. 30 of 44 got a value. The 16 that release under three times their relaxation energy were off by a median factor of 10, and by up to 10⁵. The other 14 were off by a median factor of about 6,000, and by up to 10¹⁰ or more, nearly all too low, as were all 7 at attractive centres.", "barriers": "Missed. The cross-sections' own had a value for only 11, which missed by 0.02 eV on average, or as much as their size. Of the 16 classical barriers on the curves, 8 were under 0.1 eV, and the rest were 0.12 to 2.3 eV. So a high barrier or a small cross-section here doesn't show that the real capture is slow."}, "known_error": "A random sample, of 69 levels of 25 defects, was repeated in HSE06 in a cell about twice as large, at one k-point. In gaps over 2 eV the levels moved by 0.3% of the gap on average, the relaxation energies by 1.5% of their mean and the barriers by 5% of theirs. In narrower gaps those were 1.3%, 7% and 27%, the last mostly in a few cases. Cross-sections typically moved under twofold, but at worst by over 10⁵ (in Ge). By the later, fuller set of those repeats, about one in nine distances between the minima, and one in seven Huang–Rhys factors, moved by 10% or more. Searching 26 crossings in all coordinates changed their barriers by about 20% of their mean, and lowered 5 by over 0.1 eV. In a small cell, VASP's HSE06 repeated 172 sums of the two relaxation energies to 0.3% of their mean in the wider gaps, and to 0.5% in the narrower. In one more it ended in another electronic state, and was 55% higher. A barrier that rests on an extended curve is rough. Searching 61 defects again, with three times the random moves, found a lower state at 7 of their 183 stable charges (4%).", "definitions": "Q is the mass-weighted distance along the straight line from the higher charge's minimum (x = 0) to the lower's (x = 1). A charge's relaxation energy is its energy at the other's structure above its own minimum. Its phonon energy is from the cell's curvature along Q about that minimum, and its Huang–Rhys factor counts the phonons in its relaxation. A barrier on the curves is the least classical energy at which the two states meet, with the carrier at its band's edge. Tunnelling or a crossing off the line can make a real activation energy far lower, and a repulsive centre's field adds to it. Marcus's is (released − λ)²/4λ, for the mean relaxation energy λ, where the two are within twofold. A capture is inverted if it releases more than the final charge's relaxation energy. Light's energies are vertical ones, between the level and that band's edge. They're given where they lie in the gap and both charges keep the carrier on the defect, and don't show that it glows. A width is at half height, for a Gaussian. It takes one vibration along the line for all those in the cell, and so is narrower than they would give wherever soft and stiff ones both take part. A cross-section is for direct capture by many phonons alone, into one final structure, and is the coefficient over √(3kT/m), with the density-of-states mass. It leaves out capture through excited or hydrogen-like states, other vibrations, Auger capture and light, so a real one can be far larger. The carrier is taken to be in its band, though many oxides trap holes by themselves. A host's atom between the sites, with an empty site beside it, has sometimes just swung aside by about 1 Å, with its bonds whole. A small v is a vacancy.", "notes_with_values_in_HSE06_unless_they_name_another_method": ["Some of these results are doubtful; see the notes after them."], "band_gap_eV": {"HSE06": 5.54, "DD-r²SCAN": 6.74, "HISS": 6.26, "r²SCAN": 4.79}, "level_above_valence_band_eV": {"HSE06": 5.22, "DD-r²SCAN": 5.69, "HISS": 5.78, "r²SCAN": 4.44}, "distance_between_the_minima_u½Å": {"HSE06": 3.27, "DD-r²SCAN": 3.36, "HISS": 3.45, "r²SCAN": 3.33}, "longest_move_of_an_atom_Å": {"HSE06": 0.62, "DD-r²SCAN": 0.63, "HISS": 0.65, "r²SCAN": 0.63}, "part_of_each_relaxation_energy_from_ions_beyond_the_cell_eV": 0.12, "states": [{"charge": 0, "net_spin_μB": 0, "structure_in_HSE06": "One N lies 0.41 Å from a 3-fold site of B, with 3 N at 1.46 Å.", "relaxation_energy_eV": {"HSE06": 2.35, "DD-r²SCAN": 2.54, "HISS": 2.84, "r²SCAN": 2.0}, "phonon_energy_meV": {"HSE06": 67, "DD-r²SCAN": 69, "HISS": 73, "r²SCAN": 60}, "Huang_Rhys_factor": {"HSE06": 34.0, "DD-r²SCAN": 36.0, "HISS": 38.0, "r²SCAN": 32.0}}, {"charge": -1, "net_spin_μB": 1, "structure_in_HSE06": "One N lies 0.65 Å from a 3-fold site of B, with 2 N at 1.42 Å.", "relaxation_is_a_rough_one_from_an_extended_curve_in": "HSE06, DD-r²SCAN, HISS and r²SCAN", "relaxation_energy_eV": {"HSE06": 2.09, "DD-r²SCAN": 2.76, "HISS": 2.81, "r²SCAN": 1.92}, "phonon_energy_meV": {"HSE06": 36, "DD-r²SCAN": 36, "HISS": 36, "r²SCAN": 35}, "Huang_Rhys_factor": {"HSE06": 56.0, "DD-r²SCAN": 74.0, "HISS": 76.0, "r²SCAN": 52.0}}], "electron_capture": {"reaction": "N_B(0) + e⁻ → N_B(-1)", "centre": "neutral", "energy_released_eV": {"HSE06": 0.33, "DD-r²SCAN": 1.05, "HISS": 0.48, "r²SCAN": 0.35}, "barrier_rests_on_an_extended_curve_in": "DD-r²SCAN", "Marcus's_barrier_eV": {"HSE06": 0.4, "DD-r²SCAN": 0.24, "HISS": 0.49, "r²SCAN": 0.33}, "absorbed_light_that_frees_the_carrier_eV": {"HSE06": 2.68, "DD-r²SCAN": 3.59, "HISS": 3.32, "r²SCAN": 2.35}, "direct_multiphonon_cross_section_at_300_K_cm²": {"HSE06": 1.5e-23, "DD-r²SCAN": 8.3e-20, "HISS": 1.6e-24, "r²SCAN": 3.5e-22}, "its_range_among_the_hybrids_in_decades": 4.7, "in_HSE06": {"coupling_eV_per_u½Å": 0.031, "coupling_taken_at": "N_B(-1)", "Sommerfeld_factor_at_300_K": 1.0, "coefficient_at_300_K_cm³_per_s": 1.6e-16, "cross_section_cm²": {"150 K": "under 1e-24", "450 K": 4.1e-21}, "its_activation_energy_near_300_K_eV": 0.41}}, "hole_capture": {"reaction": "N_B(-1) + h⁺ → N_B(0)", "centre": "attractive", "energy_released_eV": {"HSE06": 5.22, "DD-r²SCAN": 5.69, "HISS": 5.78, "r²SCAN": 4.44}, "barrier_on_the_curves_eV": {"HSE06": "not found, as the level stops moving", "DD-r²SCAN": "not found, as the level stops moving", "HISS": "not found, as the level stops moving", "r²SCAN": "not found, as the level stops moving"}, "Marcus's_barrier_eV": {"HSE06": 1.01, "DD-r²SCAN": 0.87, "HISS": 0.77, "r²SCAN": 0.78}, "emitted_light_eV": {"HSE06": 2.87, "DD-r²SCAN": 3.15, "HISS": 2.94, "r²SCAN": 2.44}, "its_width_at_0_K_eV": {"HSE06": 0.58, "DD-r²SCAN": 0.6, "HISS": 0.61, "r²SCAN": 0.53}, "no_cross_section": "The curves give none."}, "agreement_between_methods": {"the_level_lies": {"in the gap's upper half": "HSE06, DD-r²SCAN, HISS and r²SCAN"}, "the_electron's_capture_is": {"not inverted": "HSE06, DD-r²SCAN, HISS and r²SCAN"}, "the_hole's_capture_is": {"inverted": "HSE06, DD-r²SCAN, HISS and r²SCAN"}, "range_of_λ_among_the_hybrids_as_percent_of_its_mean": 24}, "atoms_in_HSE06": {"orbital_that_takes_the_carrier": "By Löwdin's projections at x = 0.5 and one k-point, which can make like atoms differ, it has 39% on N1 (mostly p) and 29% on N3 (mostly p), and 2% on the half of the atoms that is furthest from the defect.", "bonds_and_near_distances_that_change_most_Å_from_0_to_-1": ["N3–N1 1.459 → 2.189", "B1–N3 1.451 → 1.382", "B3–N3 1.452 → 1.383", "B1–N5 1.436 → 1.487", "B3–N6 1.436 → 1.485", "N4–N1 1.460 → 1.419"], "columns": "atom | place at x = 0, in Å from the defect's middle | move to x = 1, in Å | moments at x = 0 and 1, in μB | Bader charges likewise", "nearest_atoms": ["N1 | 0.00 0.00 0.00 | 0.17 0.11 0.21 | 0.00 0.55 | 0.00 -0.08", "N2 | 1.21 -0.70 -0.43 | 0.07 0.06 0.14 | 0.00 0.04 | -1.52 -1.55", "N3 | -1.21 -0.70 -0.43 | -0.19 -0.11 -0.58 | 0.00 0.16 | -1.52 -2.06", "N4 | 0.00 1.39 -0.43 | 0.08 0.04 0.14 | 0.00 0.05 | -1.52 -1.55", "B1 | -2.47 0.01 -0.42 | -0.04 -0.09 -0.24 | 0.00 0.02 | 2.28 2.27", "B2 | 1.23 -2.15 -0.42 | -0.03 0.05 0.02 | 0.00 0.03 | 2.28 2.27", "B3 | -1.23 -2.15 -0.42 | -0.10 0.00 -0.24 | 0.00 0.02 | 2.28 2.27", "B4 | -1.25 2.14 -0.42 | 0.03 -0.04 0.01 | 0.00 0.03 | 2.28 2.27", "N5 | -2.50 1.45 -0.37 | 0.02 -0.05 -0.10 | 0.00 0.00 | -2.29 -2.28", "N6 | 0.00 -2.89 -0.37 | -0.04 0.04 -0.09 | 0.00 0.01 | -2.29 -2.28"]}, "curves_in_HSE06": {"columns": "x | Q in u½Å | the cell's energy in eV above its own minimum, of N_B(0) | of N_B(-1). Brackets mark a point that the curve leaves out, as one charge's electrons are changing their state there or before it, and a dash one that wasn't obtained.", "points": ["-0.56 | -1.83 | 2.599 | (3.526)", "-0.42 | -1.39 | 1.417 | (2.349)", "-0.29 | -0.96 | 0.626 | (1.560)", "-0.18 | -0.57 | 0.205 | (1.139)", "0.00 | 0.00 | 0.000 | (0.927)", "0.17 | 0.54 | 0.138 | (1.021)", "0.33 | 1.09 | 0.468 | 0.949", "0.50 | 1.63 | 0.891 | 0.533", "0.67 | 2.18 | 1.342 | 0.215", "0.83 | 2.72 | 1.792 | 0.048", "1.00 | 3.27 | 2.232 | 0.000", "1.28 | 4.17 | 2.956 | 0.109", "1.66 | 5.42 | 4.029 | 0.591", "2.01 | 6.58 | 5.234 | 1.430", "2.34 | 7.67 | 6.674 | 2.638"]}, "host_crystal": {"primitive_cell_Å": ["2.5040 0.0000 0.0000", "-1.2520 2.1685 0.0000", "0.0000 0.0000 6.6610"], "supercell_matrix": [[-2, 3, -1], [-2, 3, 1], [5, 3, -1]], "nearest_image_Å": 12.8, "means_over_directions_in_r²SCAN": {"optical_permittivity": 3.82, "static_permittivity": 5.16, "mean_longitudinal_optical_phonon_meV": 189}, "masses_of_one_band_and_valley_in_HSE06": {"electron": {"density_of_states": 1.2, "harmonic_mean": 0.63}, "hole": {"density_of_states": 2.4, "harmonic_mean": 1.3}}}, "notes_on_the_results": {"notes_with_values_in_HSE06_unless_they_name_another_method": ["At the other charge's structure N_B(0) has a lower electronic state than the one whose values are given: by 0.07 eV in HSE06 (net spin 0 μB), 0.25 eV in DD-r²SCAN (net spin 0 μB) and 0.29 eV in HISS (net spin 0 μB).", "The search for starts, in HSE06 or r²SCAN, met a state well under its own lowest N_B(-1), at this charge or another, in which the host had rearranged further or another defect had formed. That state wasn't taken as a start.", "In HSE06, DD-r²SCAN, HISS and r²SCAN the level stops moving along the line before it reaches the valence band. An excited state, which an extended curve may follow, or other motions could still take it there, so this doesn't show that holes are captured slowly.", "In HSE06, DD-r²SCAN, HISS and r²SCAN an atom moves by over 0.6 Å, so one straight vibration describes the change only roughly."]}, "run_times": ["HSE06 relaxation and search for lower electronic states in our DFT code, 3 runs (168 atoms): 15 to 18 s each on one H100.", "HSE06 in our DFT code: both charges' relaxations, the points of both curves, and the searches for lower electronic states (168 atoms): 117 s on one H100.", "HSE06 relaxation of the perfect supercell, and band edges in the primitive cell, in our DFT code (168 atoms): 11 s on one H200.", "HSE06 electron–phonon couplings with the band edges in our DFT code (168 atoms): 91 s on one H100.", "DD-r²SCAN in our DFT code: both charges' relaxations, the points of both curves, and the searches for lower electronic states (168 atoms): 149 s on one H100.", "DD-r²SCAN relaxation of the perfect supercell, and band edges in the primitive cell, in our DFT code (168 atoms): 18 s on one H200.", "HISS in our DFT code: both charges' relaxations, the points of both curves, and the searches for lower electronic states (168 atoms): 178 s on one H100.", "HISS relaxation of the perfect supercell, and band edges in the primitive cell, in our DFT code (168 atoms): 29 s on one H100.", "r²SCAN in our DFT code: both charges' relaxations, the points of both curves, and the searches for lower electronic states (168 atoms): 442 s on 32 vCPUs (AMD EPYC 9755).", "r²SCAN relaxation of the perfect supercell, and band edges in the primitive cell, in our DFT code (168 atoms): 11 s on 32 vCPUs (AMD EPYC)."]}